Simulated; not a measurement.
{"formula": "RbMn(CN)3", "space_group": "P2_1/c", "property": "magnetic ground state among collinear orders", "method": {"name": "r²SCAN", "program": "dft", "known_error": "On insulators without a U in our tests, it told rightly whether a magnet has a net moment or is an antiferromagnet in 124 of 135, missed measured ordered moments by 0.4 μB on average, and gave an order to 9 of 22 that really have none. Its competing phases and elements may have used one too. Put on one zero, their energies agreed within 0.13 meV per atom in nine of ten, but about one magnetic run in fifty ended in another state."}, "notes": ["The moments are spins alone, and a site's is that within a sphere whose radius is about 0.4 of its atom's shortest bond.", "A label such as Mn1 counts that element's sites, in the structure's order."], "caution": "Some of these results are doubtful; see the notes after them.", "values": {"magnetic_order": "ferrimagnetic", "kind_of_order_is_decided_in_this_method": true, "net_moment_μB_per_formula_unit": 2.0, "magnetisation_T": 0.17, "site_moments_μB": {"Mn1": 4.12, "Mn2": -0.74}, "list_of_orders": [{"order": "the ground state's order (spins opposed in all of the Mn1–Mn2 pairs at 5.12 Å, all at 5.16 Å and none of the Mn1–Mn1 pairs at 7.17 Å)", "energy_meV_per_magnetic_atom": -29}, {"order": "spins opposed in half of the Mn1–Mn2 pairs at 5.12 Å, all at 5.16 Å and none of the Mn1–Mn1 pairs at 7.17 Å", "energy_meV_per_magnetic_atom": -28}, {"order": "spins opposed in none of the Mn1–Mn2 pairs at 5.12 Å, all at 5.16 Å and none of the Mn1–Mn1 pairs at 7.17 Å", "energy_meV_per_magnetic_atom": -28}, {"order": "parallel spins", "energy_meV_per_magnetic_atom": 0}]}, "structure": {"cell": {"a": 6.989, "b": 7.459, "c": 12.346, "beta": 123.81}, "sites": [["Rb", "4e", 0.2272, 0.0632, 0.7471], ["Mn", "2a", 0, 0, 0], ["Mn", "2d", 0.5, 0, 0.5], ["C", "4e", 0.2548, 0.1528, 0.4731], ["C", "4e", 0.3227, 0.7152, 0.9719], ["C", "4e", 0.3644, 0.0103, 0.3151], ["N", "4e", 0.1074, 0.2475, 0.4575], ["N", "4e", 0.2154, 0.6546, 0.4547], ["N", "4e", 0.2849, 0.0204, 0.203]], "relaxed_in": "r²SCAN", "starting_structure": "a measured one from the Crystallography Open Database"}, "ground_state": {"method": "r²SCAN", "program": "dft", "energy_above_hull_meV_per_atom": 114}, "notes_on_the_results": {"notes": ["By their coarse meshes of k-points, the list's energies can be several meV off.", "Spins are opposed in all of the Mn1–Mn2 pairs at 5.11 Å and in all at 5.13 Å.", "This is the lowest state found from 24 collinear starts. The list's distances and energies, per Mn, are from rougher runs with fewer k-points, on the structure relaxed from parallel spins. With the two compared states relaxed and with the full k-points, this state lies 41 meV per Mn below parallel spins. The list leaves out further states, from −20 up.", "Without a U, the gap in r²SCAN of a compound with moments on an open d shell can be several times too narrow."]}}